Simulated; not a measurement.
{"material": "amorphous Zr₆₀Sr₄₀ oxide", "family": "amorphous high-κ oxides", "design": {"base": "Zr", "second": "Sr", "second_percent": 40, "third": null, "third_percent": 0, "fourth": null, "fourth_percent": 0, "nitrogen": 0}, "nominal_atomic_percent": {"O": 61.54, "Sr": 15.38, "Zr": 23.08}, "method": "One cell of this glass, which learned potentials quenched from the melt and DFT then relaxed. One cell's values scatter about the glass's. Springs kept the hot anions from pairing. So fast a quench leaves more disorder than a real glass has, and the composition may really crystallise or unmix. VASP then calculated the cells in r²SCAN+rVV10 at one k-point, without spin. A cell counts as relaxed if no force is over 0.15 eV/Å. A learned potential proposes how the ions follow a strain or a field, and directions in which it slides are pinned. That can leave one cell's modulus a fifth too high. The moduli are Voigt's averages, an upper bound. Neighbours are counted within 1.32 times the cation's usual distance to its three nearest anions, and their means are over the cations. The mean bond length averages each kind of bond's median. The formation energy is from the elements' crystals and molecules, whose runs had their own cutoff and k-meshes, with no correction. The electrons' responses are plain r²SCAN's. The spectrum is of independent electrons on a finer mesh, with the empty bands raised by HSE06's shift. Tauc's line is fitted where α is 30,000 to 200,000 per cm, and no gap is given where it ends well below the cells' lowest transitions. The index is at 633 nm, from ε∞ in a finite field, with that spectrum's dispersion.", "check_against_measurements": {"summary": "Against measurements on dense films and bulk glasses of oxides and oxynitrides, this method's mean error, and its root-mean-square error in a change, were: density 1% low and 5% (45 cases); Young's modulus 18% low and 21% (29 cases); index 1% high and 3% (34 cases); dielectric constant κ 3% low and 37% (76 cases); Tauc gap 13% low and 23% (31 cases, and 1 with no value). Over amorphous materials of all sorts, they were 1% high and 2% for 50 bond lengths, and 1% high and 13% for 53 coordination numbers. No formation energy or thermal conductivity was compared.", "properties": {"density": {"bar": "met", "least_change_taken_as_resolved": "12%"}, "Young's modulus": {"bar": "missed, with an error in a change of 21% (23% among films), against a bar of 11% and 64% for predicting no change", "least_change_taken_as_resolved": "26%"}, "refractive index": {"bar": "missed, with an error in a change of 4.1% among films, against a bar of 3.5% and 19% for predicting no change", "least_change_taken_as_resolved": "7%"}, "dielectric constant κ": {"bar": "missed, with an error in a change of 37% (45% among films), against a bar of 15% and 90% for predicting no change", "least_change_taken_as_resolved": "57%"}, "Tauc gap": {"bar": "missed, with an error in a change of 23%, against a bar of 9% and 39% for predicting no change", "least_change_taken_as_resolved": "26%"}, "mean bond length": {"bar": "missed, with an error in a change of 2.7% among films, against a bar of 2% and 22% for predicting no change", "least_change_taken_as_resolved": "4%"}, "mean coordination number": {"bar": "missed, with an error in a change of 13% (15% among films), against a bar of 10% and 69% for predicting no change", "least_change_taken_as_resolved": "17%"}}}, "known_limit": "In the comparison with measurements, five of nine films with much La or Zr had a calculated κ of 1.6 to 1.8 times the measured one, though two of LaLuO₃ had a third too little. So a rise in κ that comes from adding either may not be real.", "atoms_in_the_cell": {"O": 61, "Sr": 15, "Zr": 23}, "density_g_per_cm3": 4.938, "youngs_modulus_gpa": 94.425, "mean_coordination": 6.289, "mean_bond_length_angstrom": 2.309, "formation_energy_ev_per_atom": -3.538, "static_dielectric_constant": 17.547, "refractive_index": 1.985, "tauc_gap_ev": 5.439, "bulk_modulus_gpa": 89.309, "shear_modulus_gpa": 35.665, "electronic_dielectric_constant": 3.819, "hse06_gap_between_levels_at_gamma_ev": 5.161, "failures": [], "structure_from_the_learned_potential": {"cubic_cell_side_angstrom": 11.478, "positions_angstrom": {"O": [[0.863, 4.866, 7.9], [0.465, 3.129, 0.382], [7.372, 2.105, 8.239], [6.439, 6.881, 0.419], [8.769, 6.7, 10.476], [2.695, 9.06, 4.842], [6.928, 3.812, 10.813], [10.431, 2.733, 9.089], [8.4, 0.997, 10.583], [0.161, 5.315, 2.318], [5.819, 2.217, 3.589], [10.576, 7.133, 8.48], [6.479, 10.266, 11.038], [3.389, 10.564, 8.67], [4.423, 4.19, 5.923], [1.762, 7.989, 8.182], [10.513, 3.232, 6.088], [10.258, 11.477, 1.198], [11.166, 2.283, 2.941], [0.294, 8.152, 3.114], [10.375, 10.789, 4.149], [0.039, 7.568, 11.352], [6.295, 4.74, 2.712], [2.855, 2.54, 3.673], [7.384, 4.129, 5.508], [7.688, 0.081, 2.196], [2.656, 6.088, 10.695], [6.717, 11.027, 5.903], [8.75, 9.022, 0.095], [3.735, 8.07, 2.592], [3.373, 3.284, 8.793], [4.959, 0.862, 9.994], [8.752, 7.864, 3.71], [8.764, 4.645, 8.101], [4.964, 8.663, 9.709], [10.838, 6.125, 5.333], [3.97, 1.069, 6.935], [8.205, 1.486, 4.338], [11.442, 8.819, 6.098], [1.168, 1.258, 8.362], [2.771, 8.961, 11.149], [6.599, 6.6, 9.011], [4.245, 11.167, 1.243], [3.191, 5.436, 3.272], [8.333, 6.737, 6.388], [1.808, 10.709, 2.768], [5.104, 7.467, 5.14], [9.532, 4.185, 11.189], [5.871, 9.836, 3.309], [4.166, 3.268, 1.187], [11.031, 10.163, 9.953], [2.135, 6.182, 5.887], [9.073, 5.824, 1.791], [4.264, 0.065, 4.386], [8.24, 8.803, 8.854], [9.412, 4.553, 3.897], [1.425, 11.401, 5.602], [2.368, 0.446, 10.766], [8.674, 2.71, 1.939], [1.89, 2.956, 6.249], [3.945, 6.067, 8.258]], "Sr": [[1.96, 6.763, 1.403], [0.728, 9.804, 0.757], [6.032, 2.329, 6.369], [6.492, 7.47, 2.87], [2.186, 1.662, 1.479], [0.168, 5.204, 10.255], [7.002, 11.341, 8.778], [4.616, 4.653, 10.404], [8.865, 9.186, 5.622], [6.027, 1.728, 0.614], [11.301, 1.108, 10.532], [0.914, 4.145, 4.332], [5.946, 5.919, 6.667], [4.439, 9.989, 6.416], [1.011, 10.321, 7.92]], "Zr": [[10.242, 6.689, 3.311], [0.249, 2.922, 7.573], [3.001, 4.596, 7.237], [9.72, 0.893, 3.057], [10.49, 3.788, 1.578], [3.836, 10.076, 2.889], [7.924, 5.411, 0.287], [9.229, 4.799, 5.933], [7.655, 3.446, 3.535], [10.192, 8.395, 10.198], [0.718, 9.833, 4.339], [2.778, 1.307, 5.322], [8.412, 10.943, 0.452], [0.487, 7.015, 6.893], [3.342, 7.159, 4.455], [4.406, 3.811, 3.047], [4.143, 10.469, 10.738], [3.146, 7.614, 9.557], [6.447, 0.157, 4.001], [6.868, 8.229, 10.431], [3.203, 1.218, 8.94], [8.474, 6.648, 8.378], [8.456, 3.02, 9.545]]}}, "structure_relaxed_by_dft": {"cubic_cell_side_angstrom": 11.385, "positions_angstrom": {"O": [[0.827, 4.85, 7.785], [0.467, 3.135, 0.36], [7.287, 2.096, 8.172], [6.296, 6.826, 0.429], [8.604, 6.636, 10.434], [2.706, 9.017, 4.797], [6.828, 3.741, 10.744], [10.367, 2.784, 9.053], [8.378, 1.006, 10.478], [0.194, 5.308, 2.28], [5.787, 2.198, 3.501], [10.495, 7.048, 8.465], [6.433, 10.217, 10.97], [3.307, 10.457, 8.603], [4.382, 4.138, 5.826], [1.767, 7.926, 8.079], [10.384, 3.161, 6.021], [10.216, 11.373, 1.205], [11.129, 2.273, 2.908], [0.344, 8.128, 3.053], [10.279, 10.719, 4.158], [0.044, 7.479, 11.308], [6.324, 4.663, 2.462], [2.855, 2.529, 3.636], [7.289, 4.148, 5.387], [7.65, 0.079, 2.185], [2.62, 6.017, 10.573], [6.709, 10.917, 5.896], [8.643, 8.901, 0.182], [3.742, 8.018, 2.563], [3.251, 3.259, 8.729], [4.899, 0.859, 9.909], [8.723, 7.876, 3.7], [8.661, 4.592, 8.002], [4.94, 8.636, 9.584], [10.76, 6.072, 5.254], [3.955, 1.065, 6.9], [8.145, 1.496, 4.329], [11.326, 8.745, 6.054], [1.098, 1.215, 8.298], [2.775, 8.851, 11.081], [6.511, 6.568, 8.924], [4.224, 11.099, 1.246], [3.207, 5.404, 3.223], [8.277, 6.697, 6.334], [1.802, 10.697, 2.776], [5.09, 7.444, 5.124], [9.409, 4.182, 11.123], [5.851, 9.746, 3.289], [4.092, 3.223, 1.134], [10.865, 10.075, 9.928], [2.116, 6.123, 5.81], [8.989, 5.835, 1.796], [4.287, 0.078, 4.385], [8.185, 8.752, 8.791], [9.378, 4.478, 3.819], [1.411, 11.305, 5.612], [2.307, 0.41, 10.699], [8.637, 2.638, 1.884], [1.869, 2.926, 6.182], [3.927, 6.01, 8.164]], "Sr": [[2.005, 6.704, 1.367], [0.76, 9.726, 0.763], [6.013, 2.295, 6.288], [6.489, 7.443, 2.857], [2.123, 1.64, 1.485], [0.192, 5.134, 10.168], [6.969, 11.235, 8.681], [4.533, 4.563, 10.328], [8.793, 9.143, 5.654], [5.968, 1.665, 0.619], [11.175, 1.105, 10.466], [0.921, 4.115, 4.272], [5.903, 5.865, 6.614], [4.426, 9.865, 6.418], [0.93, 10.212, 7.888]], "Zr": [[10.198, 6.689, 3.256], [0.225, 2.885, 7.498], [2.961, 4.557, 7.145], [9.674, 0.896, 3.026], [10.405, 3.795, 1.561], [3.813, 10.013, 2.891], [7.745, 5.324, 0.388], [9.148, 4.765, 5.853], [7.616, 3.402, 3.458], [10.075, 8.282, 10.182], [0.709, 9.775, 4.325], [2.772, 1.284, 5.282], [8.371, 10.844, 0.444], [0.473, 6.928, 6.852], [3.336, 7.115, 4.411], [4.385, 3.771, 2.978], [4.125, 10.377, 10.655], [3.146, 7.552, 9.454], [6.431, 0.146, 3.983], [6.809, 8.153, 10.369], [3.132, 1.187, 8.879], [8.398, 6.581, 8.328], [8.375, 3.0, 9.499]]}}, "run_times": ["melt and quench on the learned potential PET-MAD-S 1.6 (with VASP's single points, to correct its pressure), 6 runs (99 to 101 atoms): 3,322 to 7,660 s each on 4 vCPUs (AMD EPYC, Intel Xeon).", "r²SCAN+rVV10 relaxation in VASP, 6 runs (99 to 101 atoms): 293 to 889 s each on 16 vCPUs (AMD EPYC, Intel Xeon).", "r²SCAN response to a field in VASP, 4 runs (99 to 101 atoms): 1,334 to 3,180 s each on 16 vCPUs (AMD EPYC, Intel Xeon).", "r²SCAN+rVV10 force constants in VASP, 4 runs (99 to 101 atoms): 564 to 1,047 s each on 16 vCPUs (AMD EPYC, Intel Xeon).", "r²SCAN+rVV10 elastic constants in VASP, 6 runs (99 to 101 atoms): 762 to 1,721 s each on 16 vCPUs (AMD EPYC, Intel Xeon).", "HSE06 levels in VASP, 4 runs (99 to 101 atoms): 311 to 432 s each on 16 vCPUs (AMD EPYC, Intel Xeon).", "r²SCAN optical spectrum in VASP, 4 runs (99 to 101 atoms): 752 to 1,433 s each on 16 vCPUs (AMD EPYC)."]}